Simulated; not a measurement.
{"formula": "Ba2Sc2O5", "space_group": "Pnma", "property": "spin–orbit splittings at the band edges", "method": {"name": "r²SCAN with spin–orbit coupling", "program": "dft", "known_error": "In our tests on 11 semiconductors with no atom heavier than tellurium, r²SCAN's split-off energies were typically 5% under the measured ones (in Carrier and Wei, arXiv:cond-mat/0403409), while its gaps are usually too narrow, and its spin splittings have had only one test against measurement (Sakano et al., arXiv:1205.3005)."}, "notes": ["The bands, and so the gap, were made self-consistent with spin–orbit coupling, with no atom moved.", "The crystal has an inversion, which with time reversal keeps every level twofold, so no band's spins are split.", "The remaining notes are on the crystal's structure and ground state.", "The gap in r²SCAN is typically 20 to 30% too narrow, by our tests."], "caution": "The crystal's structure or ground state is in some doubt; see the notes after the results.", "structure": {"cell": {"a": 5.934, "b": 16.324, "c": 6.063}, "sites": [["Ba", "8d", 0.0025, 0.109, 0.4863], ["Sc", "4a", 0, 0, 0], ["Sc", "4c", 0.0307, 0.25, 0.9324], ["O", "4c", 0.3506, 0.25, 0.8426], ["O", "8d", 0.0094, 0.6372, 0.9509], ["O", "8d", 0.2481, 0.0076, 0.7478]], "relaxed_in": "r²SCAN", "starting_structure": "a calculated one from the Alexandria database"}, "values": {"r²SCAN_gap_without_the_coupling_eV": 3.17, "r²SCAN_gap_with_the_coupling_eV": 3.17, "valence_top_at": "Γ", "conduction_bottom_at": "Γ", "valence_spin_splitting_meV": 0, "valence_spin_splitting_coefficient_α_eV_Å": 0, "conduction_spin_splitting_meV": 0, "conduction_spin_splitting_coefficient_α_eV_Å": 0}, "ground_state": {"method": "r²SCAN", "program": "dft", "energy_above_hull_meV_per_atom": 33, "magnetic_order": "none"}, "notes_on_the_results": {"notes": ["Without the coupling, neither edge is a threefold level that lies clear of the other bands, so no split-off energy is given.", "The remaining notes are on the crystal's structure and ground state.", "Another structure of this formula, one from the Materials Project in space group Pbam, lies 15 meV per atom below the crystal."]}, "run_times": {"this_property": ["r²SCAN+SOC single point with band energies (36 atoms, 18 k-points, with a search for the band edges over many further k-points): 55 s on 16 vCPUs (AMD EPYC)."]}}